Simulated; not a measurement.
{"formula": "BaPdTe", "space_group": "I4_1md", "property": "point defect", "of": {"defect": "Pd vacancy"}, "method": {"name": "r²SCAN+rVV10 supercell at one k-point, searched from several starting structures in PBEsol, corrected for its size, and set against HSE06's band edges", "program": "VASP 6.6.1, with our DFT code for the band edges and the permittivity, and pydefect 0.10.1 for the correction"}, "notes": ["Charges from +2 to −2 were calculated, in a supercell of 54 atoms whose images lie 12.8 Å apart. There, at one mean-value k-point, away from Γ, VASP relaxed 13 defect structures with PBEsol, and then, with r²SCAN+rVV10, the best at each charge that the defect held. A relaxation stops, often at its first step in the second functional, once it is predicted to gain under 4 meV more in the first or 8 meV in the second, and that gain is counted. One that runs out of steps may have up to 50 meV left. The size correction (after Kumagai and Oba) uses a static permittivity of 16.5 to 17.1 by axis.", "Two or more of the vacancy's holes can bond the anions around it in many ways, and the search began from few of those. In our tests on cations' vacancies a wider one lowered some states by over 1 eV, and changed the stable charges of 25 of 38, mostly by adding a positive one low in the gap. So at the charges that hold that many holes the energy may be too high, and a stable charge or a level may be missing or wrong.", "The remaining notes are on the crystal's structure and ground state.", "Without spin–orbit coupling, a narrow gap in r²SCAN+rVV10 of a compound of Sb, Te, Hg or Tl can be too wide as well as too narrow."], "caution": "Some of these results are doubtful; see the notes after them.", "values": {"host_band_gap_eV": 1.07, "stable_charges": [0], "further_charges_may_be_stable": true, "transition_levels": [], "formation_energy_with_fermi_level_at_valence_band_top_eV": {"0": 0.01}, "formation_energy_with_fermi_level_in_mid_gap_eV": 0.01, "growth_for_these_energies": {"favours_the_defect": "most", "chemical_potentials_from_elements_at_0_K_eV": {"Pd": 0.0}, "in_equilibrium_with": ["the phases into which the crystal would decompose, in its place", "elemental Pd"]}}, "structure": {"cell": {"a": 4.625, "c": 16.292}, "sites": [["Ba", "4a", 0, 0, 0], ["Pd", "4a", 0, 0, 0.4178], ["Te", "4a", 0, 0, 0.584]], "relaxed_in": "r²SCAN+rVV10", "starting_structure": "a calculated one from the Alexandria database"}, "ground_state": {"method": "r²SCAN+rVV10", "program": "our DFT code", "energy_above_hull_meV_per_atom": 60, "magnetic_order": "none"}, "notes_on_the_results": {"notes": ["Aligned by the mean electrostatic potential, HSE06's valence-band top lies 0.31 eV below r²SCAN+rVV10's, and its conduction-band bottom 0.18 eV above r²SCAN+rVV10's, whose gap is 0.59 eV with the supercell's settings. These values leave out spin–orbit coupling, which hardly changes the ground state's gap. Unless it is said below, a deep level stays put while those edges move, so its depth changes by that edge's shift.", "The defect is neutral at every Fermi level, with no level in the gap.", "At a charge of 0, its 3 nearest Te (at first 2.69 Å away) move about 0.05 Å inwards.", "These energies put the crystal 60 meV per atom above its competing phases of other formulas, so it is taken as level with them, which narrows the chemical potentials' range or fixes them.", "No growth is in equilibrium with so unstable a crystal. Its own atoms' chemical potentials are on average 0.06 eV higher than those that are used, and one element's may be many times that, which would shift the formation energies, but not the levels.", "The remaining notes are on the crystal's structure and ground state.", "Another structure of this formula, one from Alexandria in space group P6_3/mmc, lies 11 meV per atom below the crystal."], "on_the_method": {"known_error": "This sort of defect wasn't checked systematically, but donors' levels deeper than 0.1 eV were 0.4 eV from measured ones on average, and anion vacancies' 0.6 eV; formation energies were 0.5 eV off for Schottky and Frenkel pairs, nearly all in halides, and a like calculation of neutral oxygen vacancies was 0.8 eV off."}}, "run_times": {"this_property": ["Our DFT code, r²SCAN single point, 2 runs (6 atoms): 8 s (75 k-points) and 12 s (243 k-points) on 4 vCPUs (AMD EPYC).", "Our DFT code, r²SCAN single point with band energies, 3 runs (6 atoms, 147 k-points): from 10 s (bands at 9 k-points) to 23 s (bands at 87 k-points) on 4 vCPUs, summing to 43 s.", "Our DFT code, HSE06 single point with band energies (6 atoms, 147 k-points, bands at 5 k-points): 2.5 min on 16 vCPUs (AMD EPYC).", "Our DFT code, HSE06 single point (6 atoms, 147 k-points): 64 s on 16 vCPUs (Intel Xeon).", "Our DFT code, r²SCAN DFPT Γ-point phonons, permittivity and Born charges with their ground state (6 atoms, 243 k-points, further k-points of its own for the field's response): 82 s on 16 vCPUs (AMD EPYC).", "pydefect, finite-size charge corrections, 10 runs: 2 to 3 s each on 4 vCPUs (AMD EPYC), summing to 25 s.", "Its runs, timed or not, include those on the perfect crystal, and any on an element, but not those behind its hull of competing phases."]}}